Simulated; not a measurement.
{"formula": "Na5AuSe12", "space_group": "P2_1", "property": "band gap", "method": {"name": "HSE06, without phonons or spin–orbit coupling, but for the values that name the coupling", "program": "dft", "known_error": "In our tests on 150 semiconductors to which it gave 1 to 4 eV, HSE06 missed the measured gap by 0.3 eV on average, and was up to about 1 eV too narrow in ionic ones."}, "notes": ["HSE06's band edges were sought on its k-mesh, at points where the ground state's bands lie at or near their edges, and where its own levels pointed to a narrower gap. So a place that symmetry doesn't fix is usually taken from those bands, and is only rough.", "The change that spin–orbit coupling makes to the gap is from HSE06 made self-consistent with it.", "Coordinates of k are in the reciprocal axes of the conventional cell."], "values": {"band_gap_eV": 1.53, "gap_type": "indirect", "valence_top_at": "zone-boundary point k = (0, 0, 0.5)", "conduction_bottom_at": "near k = (0.47, 0, −0.12)", "least_direct_gap_eV": 1.64, "least_direct_gap_at": "near k = (0.37, 0, 0.3)", "band_gap_with_spin_orbit_eV": 1.53, "least_direct_gap_with_spin_orbit_eV": 1.62}, "structure": {"cell": {"a": 7.142, "b": 16.556, "c": 8.281, "beta": 107.22}, "sites": [["Na", "2a", 0.1224, 0, 0.0967], ["Na", "2a", 0.23, 0.1955, 0.0148], ["Na", "2a", 0.208, 0.7749, 0.3477], ["Na", "2a", 0.2852, 0.5548, 0.5776], ["Na", "2a", 0.3408, 0.3722, 0.2902], ["Au", "2a", 0.2114, 0.7847, 0.8427], ["Se", "2a", 0.003, 0.849, 0.573], ["Se", "2a", 0.0377, 0.6514, 0.7547], ["Se", "2a", 0.0464, 0.5919, 0.227], ["Se", "2a", 0.0933, 0.3553, 0.9405], ["Se", "2a", 0.1516, 0.9759, 0.5502], ["Se", "2a", 0.2323, 0.1793, 0.4845], ["Se", "2a", 0.3152, 0.5872, 0.1163], ["Se", "2a", 0.3548, 0.3891, 0.8313], ["Se", "2a", 0.3915, 0.943, 0.415], ["Se", "2a", 0.3896, 0.9167, 0.9182], ["Se", "2a", 0.4245, 0.7221, 0.1118], ["Se", "2a", 0.4856, 0.2028, 0.36]], "relaxed_in": "r²SCAN+rVV10", "starting_structure": "a measured one from the Crystallography Open Database"}, "ground_state": {"method": "r²SCAN+rVV10", "program": "dft", "energy_above_hull_meV_per_atom": 0, "band_gap_eV": 1.09, "band_gap_with_spin_orbit_eV": 1.09, "magnetic_order": "none"}, "run_times": {"this_property": ["HSE06 single point with band energies, 2 runs (36 atoms, 6 k-points): 84 s (bands at 3 k-points) and 2.2 min (bands at 10 k-points) on 32 vCPUs (Intel Xeon).", "HSE06+SOC single point with band energies (36 atoms, 6 k-points, bands at 3 k-points): 13 min on 32 vCPUs (Intel Xeon).", "Together these used 9.0 vCPU-hours."]}}